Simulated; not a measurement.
{"formula": "Cu2InTe2S", "space_group": "Cc", "property": "orbital make-up of the electronic states", "method": {"name": "r²SCAN+rVV10, with Löwdin's projections of the states", "program": "our DFT code", "known_error": "In our tests on 61 crystals, our DFT code and VASP agreed within 0.05 eV on a centre and 1 point on a share nine times in ten, but another choice of orbitals often changes a share by 10 to 60% of itself, and typically moves a centre by 0.1 eV, or by 0.3 for an early metal's d and 0.7 for a metal's p."}, "notes": ["Our DFT code projects the states on free atoms' orbitals, made orthogonal by Löwdin's method, and our own script averages over energy, so counts and shares are approximate.", "A shell's centre is the mean energy of the middle 80% of its filled states, over all its element's atoms, and its marks are the means around their 10% and 90% points. Its count includes its share of the bonds, so a formally empty shell has one too.", "Energies are from the Fermi level, and states are counted down to −12 eV, or −17 for In 5s, In 5p, Te 5s, Te 5p and S 3p. A shell may have gaps between its marks, so its centre is a mean and needn't be a level. Weight in a distant band can pull a mark far out, and the centre too.", "Densities of states are of both spins, and are converged to about 5%, except beside narrow peaks and in dips. Those at the Fermi level are averaged over about 0.1 eV, so beside a steep edge they take in its tail.", "The rest of the states lies in shells that aren't named, such as most elements' outer s, or in no orbital, as between the atoms. Most metals' empty p shells aren't projected on, so their neighbours' counts and shares take in part of that weight.", "These states are calculated without spin–orbit coupling, which would split In 5p and Te 5p."], "structure": {"cell": {"a": 7.157, "b": 12.413, "c": 7.079, "beta": 109.24}, "sites": [["Cu", "4a", 0, 0.0981, 0], ["Cu", "4a", 0.0495, 0.2449, 0.4636], ["In", "4a", 0.0194, 0.4012, 0.0127], ["Te", "4a", 0.3799, 0.1015, 0.095], ["Te", "4a", 0.4273, 0.4162, 0.1232], ["S", "4a", 0.3837, 0.2616, 0.6258]], "relaxed_in": "r²SCAN+rVV10", "starting_structure": "a calculated one from the Open Quantum Materials Database"}, "values": {"filled_shells": {"Cu 3d": {"electrons_per_atom": 9.7, "centre_eV": -2.36, "lower_mark_eV": -3.8, "upper_mark_eV": -1.1}, "In 5s": {"electrons_per_atom": 1.1, "centre_eV": -6.23, "lower_mark_eV": -12.1, "upper_mark_eV": -2.4}, "In 5p": {"electrons_per_atom": 1.7, "centre_eV": null, "lower_mark_eV": null, "upper_mark_eV": -1.2}, "Te 5s": {"electrons_per_atom": 1.8, "centre_eV": -11.36, "lower_mark_eV": -12.0, "upper_mark_eV": -7.3}, "Te 5p": {"electrons_per_atom": 4.5, "centre_eV": -2.87, "lower_mark_eV": -5.3, "upper_mark_eV": -0.5}, "S 3p": {"electrons_per_atom": 4.8, "centre_eV": -3.84, "lower_mark_eV": -5.6, "upper_mark_eV": -0.9}}, "states_at_the_fermi_level_per_eV_per_atom": 0.49, "mean_states_per_eV_per_atom_in_ranges_from_the_fermi_level": {"−1.5 to 0 eV": 0.8, "−0.3 to 0 eV": 0.61, "0 to 0.3 eV": 0.41, "0 to 1.5 eV": 0.11}, "shares_at_the_fermi_level_percent": {"Te 5p": 45, "Cu 3d": 32, "S 3p": 15, "In 5p": 2, "Te 5s": 1, "the rest": 4}, "states_at_the_fermi_level_per_eV_per_atom_of_its_element": {"Cu 3d": 0.48, "In 5s": 0.013, "In 5p": 0.071, "Te 5s": 0.012, "Te 5p": 0.67, "S 3p": 0.43}}, "ground_state": {"method": "r²SCAN+rVV10", "program": "our DFT code", "energy_above_hull_meV_per_atom": 34, "magnetic_order": "none"}, "notes_on_the_results": {"notes": ["Part of In 5p lies far down, among the s bands, which pull its lower mark down to −12.2 eV, and can pull its centre too, which comes out at −5.04 eV, so neither is given as a value.", "Within 1.5 eV of the Fermi level the density of states, per eV and atom and averaged over about 0.1 eV, is highest (1.09) at the lower end of that range. Unaveraged, it is under 0.002, as in a gap or a very light band, from about +0.68 to +1.63 eV."]}, "run_times": {"this_property": ["Our DFT code, r²SCAN+rVV10 single point with density of states (12 atoms, 6×6×6 k-mesh, 1,210-point k-mesh for the density of states): 1.8 min on 16 vCPUs (AMD EPYC)."]}}